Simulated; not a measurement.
{"fragment": "O3", "formula": "O3", "face": "Ni(111)", "about": "Part of a network of reactions for the thermal atomic layer deposition of Ni on itself. The slab was cut from the crystal at rev-vdW-DF2's lattice (a = 3.497 Å), and is 6.1 Å thick, with its lowest 50% of atoms held. It's a magnet in rev-vdW-DF2, with up to 0.7 μB on an atom, and the learned potentials that proposed its structures take no spin. In rev-vdW-DF2's tests of this slab with Cl, CO and an adatom, a finer k-mesh than the energies' moved an energy of adsorption by up to 0.01 eV (0.8%), a wider cell (where the site was the same) by 0.007 eV (0.4%), and more held layers by 0.01 eV (0.6%), where the percentages are of those energies' mean size. r²SCAN+rVV10 makes the clean slab a stronger magnet than rev-vdW-DF2 does (0.81 μB an atom against 0.65), and can stand apart on it: counted from CH₄ and H₂, it puts a C atom 0.48 eV higher, against at most 0.13 on the pure metals without spin.", "method": "Plane-wave PAW DFT. rev-vdW-DF2 made the structures and vibrations, from starts that learned potentials proposed, and r²SCAN+rVV10, optB88-vdW and RPBE are single points on those structures. optB88-vdW is close kin to rev-vdW-DF2, so their agreement shows little, and RPBE has no dispersion, so it binds large fragments too weakly. A star marks what is adsorbed. Each fragment is alone in its cell on a clean face, where a film that grows is crowded and rough. Energies are electronic, with no zero-point energy unless they say so. The slab is Ni64, with its lowest 32 atoms held, in a cell of 0.85 nm² by 22.5 Å, with a dipole correction. Its k-mesh is 2×2 shifted for structures and 3×3 shifted for energies, which are extrapolated from a Gaussian smearing of 0.2 eV. Each energy had a search for lower electronic states. rev-vdW-DF2's also tested for a magnet, and the other methods have spin only where it found one. Free molecules and solids were relaxed in rev-vdW-DF2 too, in cells and meshes of their own, and each method has one cutoff for them and the slab. Atoms count as bonded within 1.22 times the sum of their covalent radii plus 0.1 Å, and hollows of different stacking aren't told apart. Wavenumbers are with the slab held still, so by the reduced mass the stretch of a bond to one of its atoms is too low, by up to about half where that atom is much the lighter.", "search": "The learned potential PET-MAD relaxed 112 starts, which were made by bringing the free molecule down onto the face, and as that could put its centre on the slab, 48 more that were docked. It then tried 64 changes to the lowest. Another learned potential relaxed 144 more starts. DFT relaxed 4 of the proposed structures.", "known_errors": ["Against 9 binding energies of H, O and small molecules on Ru, Rh and Ir, derived from measurements, the mean absolute error was 0.33 eV (29% of the mean size) in rev-vdW-DF2, 0.49 (43%) in r²SCAN+rVV10, 0.33 (29%) in optB88-vdW and 0.29 (25%) in RPBE. In rev-vdW-DF2, all of them were too strong. RPBE's error is mostly that of NH₃ and two alkanes, which it binds too weakly or not at all. In rev-vdW-DF2, 7 differences between them of over 0.2 eV (0.61 on average) were 25% off, and 100% had the right sign. So rev-vdW-DF2 missed our pass mark (0.2 eV and 25%, with differences under 50% off and 85% right in sign). Trends between faces are barely tested. No measured case had a halogen, a precursor or a large ligand, or was on Mo or a compound.", "A random 75 early fragments were searched again, about three times as hard and from another seed. In rev-vdW-DF2 that found a state over 0.1 eV lower (3% of a mean formation energy) in 6 of them, by at most 0.8 eV. The larger ones among them had had about 50 to 65 starts on PET-MAD, where later ones have 112."], "first_starts_that_became_something_else_on_PET-MAD": {"O2* + O*": 81, "3 O*": 30}, "in_rev-vdW-DF2": {"bonded": "O to 2 Ni (×2)", "bonds_to_the_slab_Å": {"O1–Ni(s)": [1.89, 1.98], "O3–Ni(s)": [1.89, 1.98]}, "own_bonds_Å": {"O1–O2": 1.48, "O2–O3": 1.47}, "bader_charge_e": -1.07, "bader_charges_e": {"O1": -0.52, "O2": -0.03, "O3": -0.51}, "work_function_eV": {"clean": 5.33, "with_it": 5.72}, "d_band_centre_of_the_bonded_atoms_when_clean_eV": -1.46, "moment_of_the_cell_μB": {"clean": 41.45, "with_it": 41.81}, "largest_move_of_a_slab_atom_Å": 0.16, "wavenumbers_cm-1": "322i 132 142 267 312 341 403 501 666", "structure_Å": "O1 0.00 0.00 1.54; O2 0.42 -1.14 2.40; O3 0.86 -2.25 1.55; Ni(s) -1.39 -0.04 0.14; Ni(s) 1.09 0.09 0.00; Ni(s) -0.21 -2.27 -0.01; Ni(s) 2.26 -2.13 0.15"}, "doubts": ["Some of these results are doubtful; see the notes after them."], "notes_on_the_results": {"doubts": ["It has an imaginary mode, of 322i cm⁻¹, so a lower structure may lie near.", "In DFT 3 of its 4 starts didn't stay whole, and the lowest of those became 3 O*, so this minimum may be a high and short-lived one, whose energy is no guide to how strongly the face binds it."]}, "run_times": ["a search for a fragment's poses with the learned potential PET-MAD (67 atoms): 989 s on 16 vCPUs (Intel Xeon).", "relaxations with a learned potential, and not DFT (67 atoms): 21 s on one shared H100.", "rev-vdW-DF2 relaxation of a slab, 6 runs (64 to 67 atoms): 78 to 610 s each on 16 vCPUs (AMD EPYC, Intel Xeon).", "rev-vdW-DF2 single point on a slab, with a search for lower electronic states, 3 runs (64 to 67 atoms): 145 to 686 s each on 16 vCPUs (AMD EPYC, Intel Xeon).", "r²SCAN+rVV10 single point on a slab, with a search for lower electronic states, 2 runs (64 to 67 atoms): 550 to 1,124 s each on 16 vCPUs (Intel Xeon).", "optB88-vdW single point on a slab, with a search for lower electronic states, 2 runs (64 to 67 atoms): 158 to 199 s each on 16 vCPUs (AMD EPYC).", "RPBE single point on a slab, with a search for lower electronic states, 2 runs (64 to 67 atoms): 138 to 316 s each on 16 vCPUs (AMD EPYC, Intel Xeon).", "rev-vdW-DF2 force constants of an adsorbate by finite differences in the DFT code (67 atoms): 383 s on 16 vCPUs (AMD EPYC)."]}